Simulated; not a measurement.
{"formula": "CaO2", "space_group": "Pna2_1", "property": "surface energy and band edges", "of": {"face": "(1 1 0)", "termination": "O, with O at 0.34 Å and CaO at 0.50 Å beneath it as cut"}, "method": {"name": "r²SCAN on a slab, with HSE06 for the band edges that are marked so", "program": "dft", "known_error": "In our tests on ten faces, ionisation energies were on average 0.4 eV off in HSE06 and 0.8 in r²SCAN, and up to 1.1 and 1.7 too low (MgO), and seven faces' affinities 0.3 and 0.4 eV off on average, and up to 0.9 and 1.2; the surface energy is untested."}, "notes": ["The band edges are the crystal's own, and leave out the face's states in the gap.", "The cut breaks 21.4 Ca–O (2.36 to 2.41 Å) bonds per nm², for the two new faces together.", "The slab is bare and stoichiometric. A learned potential (PET-OMat) chose its cut and starting positions, from which r²SCAN relaxed it, with its middle held. A reconstruction may have been missed.", "The remaining notes are on the crystal's structure and ground state.", "The gap in r²SCAN is typically 20 to 30% too narrow, by our tests."], "caution": "Some of these results are doubtful; see the notes after them.", "structure": {"cell": {"a": 7.035, "b": 3.581, "c": 5.908}, "sites": [["Ca", "4a", 0.1264, 0.1534, 0], ["O", "4a", 0.081, 0.3492, 0.3933], ["O", "4a", 0.1653, 0.1592, 0.5946]], "relaxed_in": "r²SCAN", "starting_structure": "a calculated one from the Open Quantum Materials Database", "slab": {"atoms": 72, "thickness_A": 19.1, "surface_cell": {"a": 5.91, "b": 7.89, "gamma": 90.0}}}, "values": {"surface_energy_J_per_m2": 0.95, "ionisation_energy_eV": 5.16, "electron_affinity_eV": 0.96, "ionisation_energy_hse06_eV": 6.03, "electron_affinity_hse06_eV": 0.21, "gap_at_face_eV": 3.52, "filled_surface_states_above_valence_top_eV": 0.47, "empty_surface_states_below_conduction_bottom_eV": 0.22, "tensile_surface_stress_averaged_over_directions_N_per_m": 0.4, "outer_atoms_move_out_from_slab_middle_A": {"O": -0.25}}, "ground_state": {"method": "r²SCAN", "program": "dft", "energy_above_hull_meV_per_atom": 0, "magnetic_order": "none"}, "notes_on_the_results": {"notes": ["The lowest of the face's empty states lies only 1.18 eV under the vacuum level, and so may reach well outside the face."]}, "run_times": {"this_property": ["The learned potential PET-OMat, first guess at the structure, which DFT may not use (12 atoms): 7 s on 4 vCPUs (AMD EPYC).", "The learned potential PET-OMat, screening and relaxations of candidate slabs, 4 runs (at most 128 atoms): from 88 s (1 face) to 9.9 min (13 faces) on 16 vCPUs (AMD EPYC), summing to 16 min.", "r²SCAN single point, 8 runs (cell with vacuum): from 15 s (36 atoms, 18 k-points) to 35 s (84 atoms, 8 k-points) on 16 vCPUs (AMD EPYC), summing to 2.9 min.", "r²SCAN single point, 9 runs: from 8 s (12 atoms, 90 k-points) to 44 s (48 atoms, 6 k-points, cell with vacuum) on 4 vCPUs (AMD EPYC), summing to 3.1 min.", "r²SCAN relaxation in a fixed cell, 8 runs (cell with vacuum): from 10 s (24 atoms, 15 k-points, 4 steps) to 37 s (84 atoms, 6 k-points, 4 steps) on 16 vCPUs (AMD EPYC), summing to 3.1 min.", "r²SCAN single point with band energies, 4 runs (cell with vacuum): from 40 s (36 atoms, 24 k-points, bands at 37 k-points) to 90 s (84 atoms, 8 k-points, bands at 18 k-points) on 16 vCPUs (AMD EPYC), summing to 4.5 min.", "r²SCAN single point with band energies, 2 runs (12 atoms, bands at 1 k-point): 7 s (32 k-points) and 7 s (54 k-points) on 4 vCPUs (AMD EPYC).", "HSE06 single point with band energies (12 atoms, 32 k-points, bands at 7 k-points): 22 s on 16 vCPUs (AMD EPYC).", "HSE06 single point, 4 runs (cell with vacuum): from 29 s (24 atoms, 12 k-points) to 2.0 min (60 atoms, 6 k-points) on 16 vCPUs (AMD EPYC), summing to 4.2 min.", "Together these used 8.5 vCPU-hours.", "These runs were for 5 cuts of its faces together."]}}